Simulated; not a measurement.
{"series": "Loss of a proton from Mn(II) with 1 × malonate, at a net charge of q", "what_changes": "the net charge q, by protons", "about": "These values are gathered from the members' own records, and the series may have further members that aren't given here. A pair of members is compared in the methods that have both. The methods disagree on it if two put it in opposite orders, each by more than any stated margin, and it's otherwise too close to tell if one is within that margin. Signs are counted likewise. A percentage is null where the mean size is within the margin. Agreement between methods doesn't show that they're right.", "quantities": [{"quantity": "pKa, with 12 outer waters", "methods_and_checks": ["Single points in def2-TZVPD and SMD water, with any CCSD(T) in a local approximation (DLPNO) and near its basis limit, on B3LYP-D4's structures and vibrations of the lowest forms that a learned potential proposed, at 25 °C. Any CCSD(T) has ωB97M-V's outer waters. All methods share their arrangements, which scatter by about 6 kJ/mol a solute, so small differences between members may be chance. Against 183 pKa values of complexes and oxoacids that were measured, or follow from measured constants, ωB97M-V's values with 12 outer waters were 1.6 powers of ten off on average (26% of their mean size), with a mean error of −0.3. The other methods' average misses were: PBE0-D3(BJ) 2.2, r²SCAN-D4 2.6, CCSD(T) 2.1 (on 81). Between like-charged cases that differ only in the ion or the ligand, the 1548 changes were off by 55% of their measured mean size, and 90% of the 1221 of a power of ten or more had the right sign. Within one oxidation state, the 563 changes were off by 80% of their measured mean size, and 85% of the 362 of a power of ten or more had the right sign. The check of ωB97M-V, whose marks were 2 powers of ten, 50% and 85%, was missed. "], "members": [{"member": "q = +1", "note": "[Mn(C₃H₃O₄)(H₂O)₄]⁺ ⇌ [Mn(C₃H₂O₄)(H₂O)₄] + H⁺.", "ωB97M-V": 2.1, "PBE0-D3(BJ)": 1.2, "r²SCAN-D4": 1.0}, {"member": "q = 0", "note": "[Mn(C₃H₂O₄)(H₂O)₄] + H₂O ⇌ [Mn(C₃H₂O₄)(OH)(H₂O)₄]⁻ + H⁺.", "ωB97M-V": 11.3, "PBE0-D3(BJ)": 10.4, "r²SCAN-D4": 9.7}], "agreement": {"margin": 0.5, "all methods": {"on_each_member's_sign": {"agree": 2, "disagree": 0}, "on_each_pair's_order": {"agree": 1, "disagree": 0}}, "PBE0-D3(BJ) against ωB97M-V": {"on_each_member's_sign": {"agree": 2, "disagree": 0}, "on_each_pair's_order": {"agree": 1, "disagree": 0}, "mean_difference": -0.9, "mean_absolute_difference_as_percent_of_the_mean_size": 13.4, "mean_absolute_difference_in_changes_between_members_as_percent_of_their_mean_size": 0.0}, "r²SCAN-D4 against ωB97M-V": {"on_each_member's_sign": {"agree": 2, "disagree": 0}, "on_each_pair's_order": {"agree": 1, "disagree": 0}, "mean_difference": -1.35, "mean_absolute_difference_as_percent_of_the_mean_size": 20.1, "mean_absolute_difference_in_changes_between_members_as_percent_of_their_mean_size": 5.4}}}, {"quantity": "pKa, with no outer waters", "methods_and_checks": ["Single points in def2-TZVPD and SMD water, with any CCSD(T) in a local approximation (DLPNO) and near its basis limit, on B3LYP-D4's structures and vibrations of the lowest forms that a learned potential proposed, at 25 °C. Each species' form was chosen by ωB97M-V, allowing for outer waters, and so needn't be its lowest without them, or in another method. Against 184 pKa values of complexes and oxoacids that were measured, or follow from measured constants, ωB97M-V's values with no outer waters were 3.7 powers of ten off on average (61% of their mean size), with a mean error of −1.6. The other methods' average misses were: PBE0-D3(BJ) 3.7, r²SCAN-D4 3.6, LC-ωPBE-D3(BJ) 3.8, CCSD(T) 4.3 (on 98). Between like-charged cases that differ only in the ion or the ligand, the 1583 changes were off by 91% of their measured mean size, and 87% of the 1256 of a power of ten or more had the right sign. Within one oxidation state, the 564 changes were off by 118% of their measured mean size, and 85% of the 363 of a power of ten or more had the right sign. The check of ωB97M-V, whose marks were 2 powers of ten, 50% and 85%, was missed. "], "members": [{"member": "q = +1", "note": "[Mn(C₃H₃O₄)(H₂O)₄]⁺ ⇌ [Mn(C₃H₂O₄)(H₂O)₄] + H⁺.", "ωB97M-V": 0.5, "PBE0-D3(BJ)": 3.0, "r²SCAN-D4": 1.9, "LC-ωPBE-D3(BJ)": 3.0}, {"member": "q = 0", "note": "[Mn(C₃H₂O₄)(H₂O)₄] ⇌ [Mn(C₃H₂O₄)(OH)(H₂O)₃]⁻ + H⁺.", "ωB97M-V": 14.4, "PBE0-D3(BJ)": 15.8, "r²SCAN-D4": 14.3, "LC-ωPBE-D3(BJ)": 16.7}], "agreement": {"margin": 0.5, "all methods": {"on_each_member's_sign": {"agree": 1, "disagree": 0, "too_close_to_tell": 1}, "on_each_pair's_order": {"agree": 1, "disagree": 0}}, "PBE0-D3(BJ) against ωB97M-V": {"on_each_member's_sign": {"agree": 1, "disagree": 0, "too_close_to_tell": 1}, "on_each_pair's_order": {"agree": 1, "disagree": 0}, "mean_difference": 1.95, "mean_absolute_difference_as_percent_of_the_mean_size": 26.2, "mean_absolute_difference_in_changes_between_members_as_percent_of_their_mean_size": 7.9}, "r²SCAN-D4 against ωB97M-V": {"on_each_member's_sign": {"agree": 1, "disagree": 0, "too_close_to_tell": 1}, "on_each_pair's_order": {"agree": 1, "disagree": 0}, "mean_difference": 0.65, "mean_absolute_difference_as_percent_of_the_mean_size": 10.1, "mean_absolute_difference_in_changes_between_members_as_percent_of_their_mean_size": 10.8}, "LC-ωPBE-D3(BJ) against ωB97M-V": {"on_each_member's_sign": {"agree": 1, "disagree": 0, "too_close_to_tell": 1}, "on_each_pair's_order": {"agree": 1, "disagree": 0}, "mean_difference": 2.4, "mean_absolute_difference_as_percent_of_the_mean_size": 32.2, "mean_absolute_difference_in_changes_between_members_as_percent_of_their_mean_size": 1.4}}}]}